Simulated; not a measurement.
{"formula": "Zr8C3ON3", "space_group": "R-3m", "property": "Bader charges", "method": {"name": "r²SCAN, with Bader's analysis of the density", "program": "our DFT code", "known_error": "In our tests on over 100 crystals, our DFT code's and VASP's mean charges of an element differed by 0.01 e in the median, and by about 0.3 e at most, in perchlorates, where our DFT code's match a calculation with all the electrons."}, "notes": ["Sites are numbered by element in the order of the structure's list, and are given only where an element's atoms differ by 0.05 e or more.", "A Bader charge is not an oxidation state: in a salt it's usually smaller, and in an alloy it also counts how the atoms share the space.", "Our own script averages the atoms' charges, and gives any maximum of the density on a bond between two like atoms of a non-metal or metalloid to those atoms.", "Electrons between the atoms, as in an electride, count as an atom's unless the density has a maximum there."], "values": {"mean_charges_e": {"Zr": 1.75, "C": -2.23, "O": -1.48, "N": -1.94}, "charges_of_unlike_sites_e": {"Zr1": 2.04, "Zr2": 1.65}, "mean_basin_volumes_Å3": {"Zr": 13.2, "C": 14.6, "O": 10.9, "N": 13.1}}, "structure": {"cell": {"a": 6.571, "c": 16.005}, "sites": [["Zr", "6c", 0, 0, 0.2491], ["Zr", "18h", 0.166, 0.834, 0.5824], ["C", "9d", 0.5, 0, 0.5], ["O", "3b", 0, 0, 0.5], ["N", "9e", 0.5, 0, 0]], "relaxed_in": "r²SCAN", "starting_structure": "a calculated one from the Alexandria database"}, "ground_state": {"method": "r²SCAN", "program": "our DFT code", "energy_above_hull_meV_per_atom": 86, "magnetic_order": "none"}, "run_times": {"this_property": ["Our DFT code, r²SCAN single point with Bader charges (15 atoms, 432 k-points): 18 s on 4 vCPUs (AMD EPYC)."]}}